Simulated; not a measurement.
{"formula": "BaCaAg2P2", "space_group": "P-3m1", "property": "Seebeck coefficient against doping and temperature", "of": {"carriers": "electrons"}, "method": {"name": "Boltzmann equation at a constant relaxation time, on HSE06's bands with spin–orbit coupling, as our own script fitted them to its levels and r²SCAN's", "program": "The DFT code and BoltzTraP2 26.3.1", "known_error": "In our tests on 16 doped crystals with gaps under 1 eV in r²SCAN, it missed 66 measured coefficients by 20 μV/K in the median, and nine in ten by under 70. Our checks add no k-points between the lines that a note describes, so a value can occasionally be off by several times what they show, above all where many bands cross near an edge, as in a supercell."}, "notes": ["The undoped values hang on the gap, and the coefficient above all on the assumption that electrons and holes have the same relaxation time. At 300 K they hold only for a perfect crystal, since a real one's defects can outnumber so few carriers.", "Each mass is that of one parabolic band with as many electrons and the same conductivity or Seebeck coefficient. Those are of the electrons alone, and count the undoped crystal's own among them.", "The values without an axis are for grains of all orientations side by side.", "While one sign of carrier conducts, the coefficient depends on how the relaxation time changes with energy, and not on its length. The second set of values has scattering in proportion to the density of states, which in doped crystals missed measurements by more, nearly always falling short, and sometimes had the wrong sign.", "Doping only moves the Fermi level in the static crystal's bands, which is crude at 10²¹ per cm³. Phonon drag and polarons are left out, and whether the crystal can be so doped or so heated isn't calculated."], "caution": "Some of these results are doubtful; see the notes after them.", "structure": {"cell": {"a": 4.416, "c": 8.282}, "sites": [["Ba", "1a", 0, 0, 0], ["Ca", "1b", 0, 0, 0.5], ["Ag", "2d", "1/3", "2/3", 0.2839], ["P", "2d", "1/3", "2/3", 0.7288]], "relaxed_in": "r²SCAN", "starting_structure": "a calculated one from the Alexandria database"}, "values": {"net_doping_per_cm3": [1e+18, 1e+19, 1e+20, 1e+21], "seebeck_coefficient_microvolt_per_K": {"300 K": [-537, -341, -162, -55], "600 K": [-489, -444, -255, -97], "900 K": [97, -343, -305, -129]}, "seebeck_coefficient_with_scattering_by_density_of_states_microvolt_per_K": {"300 K": [-483, -287, -111, -41], "600 K": [11, -369, -192, -71], "900 K": [333, 77, -238, -97]}, "seebeck_coefficient_by_axis_microvolt_per_K": {"a": {"300 K": [-544, -348, -169, -58], "600 K": [-475, -454, -265, -101], "900 K": [124, -334, -313, -132]}, "c": {"300 K": [-519, -323, -139, -32], "600 K": [-541, -406, -215, -69], "900 K": [-104, -387, -266, -105]}}, "conductivity_over_relaxation_time_1e18_per_ohm_m_s": {"300 K": [0.045, 0.44, 4.3, 39], "600 K": [0.049, 0.42, 4.1, 39], "900 K": [0.37, 0.5, 4.0, 37]}, "conductivity_over_relaxation_time_by_axis_1e18_per_ohm_m_s": {"a": {"300 K": [0.048, 0.48, 4.8, 51], "600 K": [0.059, 0.49, 4.9, 50], "900 K": [0.49, 0.62, 4.9, 49]}, "c": {"300 K": [0.037, 0.37, 3.3, 16], "600 K": [0.03, 0.27, 2.5, 15], "900 K": [0.13, 0.25, 2.1, 15]}}, "undoped_seebeck_coefficient_microvolt_per_K": {"300 K": 476, "600 K": 248, "900 K": 166}, "undoped_seebeck_coefficient_with_scattering_by_density_of_states_microvolt_per_K": {"300 K": 902, "600 K": 482, "900 K": 336}, "undoped_seebeck_coefficient_by_axis_microvolt_per_K": {"a": {"300 K": 571, "600 K": 287, "900 K": 189}, "c": {"300 K": -120, "600 K": -37, "900 K": -26}}, "undoped_conductivity_over_relaxation_time_1e18_per_ohm_m_s": {"300 K": 5.2e-05, "600 K": 0.035, "900 K": 0.39}, "undoped_conductivity_over_relaxation_time_by_axis_1e18_per_ohm_m_s": {"a": {"300 K": 6.8e-05, "600 K": 0.046, "900 K": 0.53}, "c": {"300 K": 2.2e-05, "600 K": 0.013, "900 K": 0.13}}, "undoped_carriers_of_each_sign_per_cm3": {"300 K": 300000000000000.0, "600 K": 2.2e+17, "900 K": 2.6e+18}, "fermi_level_above_the_conduction_band_bottom_eV": {"300 K": [-0.1, -0.03, 0.04, 0.21], "600 K": [-0.25, -0.13, 0.0, 0.2], "900 K": [-0.34, -0.25, -0.06, 0.19]}, "conductivity_mass_in_electron_masses": {"300 K": [0.63, 0.63, 0.65, 0.71], "600 K": [0.67, 0.67, 0.68, 0.73], "900 K": [0.7, 0.71, 0.71, 0.76]}, "seebeck_mass_in_electron_masses": {"300 K": [1.4, 1.4, 1.5, 1.9], "600 K": [1.6, 1.6, 1.6, 1.7], "900 K": [1.6, 1.7, 1.7, 1.6]}, "highest_power_factor_over_relaxation_time_1e10_W_per_m_K2_s": {"300 K": 14, "600 K": 39, "900 K": 63}, "doping_at_that_power_factor_per_cm3": {"300 K": 6e+20, "600 K": 6e+20, "900 K": 7e+20}, "seebeck_coefficient_at_that_power_factor_microvolt_per_K": {"300 K": -77, "600 K": -133, "900 K": -154}, "with_a_coefficient_of_at_least_100_microvolt_per_K": {"highest_power_factor_over_relaxation_time_1e10_W_per_m_K2_s": {"300 K": 13}, "doping_at_that_power_factor_per_cm3": {"300 K": 3e+20}, "seebeck_coefficient_at_that_power_factor_microvolt_per_K": {"300 K": -101}}, "gap_of_these_bands_eV": 0.55}, "ground_state": {"method": "r²SCAN", "program": "dft", "energy_above_hull_meV_per_atom": 11, "magnetic_order": "none"}, "notes_on_the_results": {"notes": ["The bands are r²SCAN's, corrected by a fit to HSE06's own levels at 42 k-points. Near the edges the fit misses a point that is left out of it by about 4 meV, on average.", "The bands have a gap of 0.55 eV, against a gap of 0.25 eV in r²SCAN with spin–orbit coupling.", "Within 0.3 eV of their bottom, the conduction bands have minima at L (3 valleys). Valleys with a barrier of under 15 meV between them count as one. Where two bands cross, the interpolation can make the crossing look like a valley.", "The sums count the calculated bands' states within 1.2 eV of the band edges, with BoltzTraP2's limit on the Fermi function's argument (fd._FD_XMAX) set to 60. For the second set, our script finds the mean squared velocity at each energy in bins of 0.005 meV, on up to eight randomly shifted k-meshes.", "BoltzTraP2 interpolated the bands from 403 k-points that symmetry leaves distinct, and misses further points near the edges by about 2 meV. The crystal's lattice planes lie up to 8.3 Å apart, so each k-point near a band edge was put on a line of 20 across the zone, at right angles to those planes. As a check, the sums were repeated with lines of half as many, and with a Fourier series that is smoother from one line to the next, each time with other random shifts. That changes the given tables of Seebeck coefficients and conductivities by 1% or less, with a coefficient's size taken as at least 86 μV/K and at most 500.", "The undoped crystal's own electrons and holes change the coefficient by 10 μV/K or more up to 10¹⁸ per cm³ at 600 K and up to 10¹⁹ at 900 K, and the second set's often at heavier doping and lower temperature too. Those values, of which some even have their sign reversed, hang on the gap, and on giving electrons and holes the same relaxation time.", "The highest power factor is sought among the dopings of 10¹⁷ to 10²¹ per cm³ that give the coefficient the carriers' own sign, and leave the Fermi level within 0.5 eV of the gap. At 300 K its coefficient is under 100 μV/K in size, so the carriers' own conduction of heat would leave a poor thermoelectric.", "The remaining notes are on the crystal's structure and ground state.", "In r²SCAN, a gap as narrow as this crystal's is often half the real one, or less."]}, "run_times": {"this_property": ["r²SCAN+SOC single point with band energies, 3 runs (6 atoms, 196 k-points): from 7 s (bands at 25 k-points) to 18 s (bands at 123 k-points) on 16 vCPUs (AMD EPYC), summing to 37 s.", "r²SCAN+SOC single point with band energies, 2 runs (6 atoms, 196 k-points): 20 s (bands at 9 k-points) and 21 s (bands at 12 k-points) on 4 vCPUs.", "Gaussian-process model of a hybrid's correction to the bands, 3 runs: 1 s each on 4 vCPUs (AMD EPYC), summing to 3 s.", "HSE06+SOC single point with band energies, 2 runs (6 atoms, 75 k-points, light settings): 59 s (bands at 12 k-points) and 63 s (bands at 18 k-points) on 16 vCPUs (AMD EPYC).", "r²SCAN+SOC single point with band energies, 2 runs (6 atoms, 196 k-points, bands at 124 k-points): 16 s each on 16 vCPUs (Intel Xeon).", "BoltzTraP2, band interpolation and Boltzmann transport, 3 runs (6 atoms, 7 bands): from 18 s to 38 s (both of those: 403 irreducible k-points) on 4 vCPUs (AMD EPYC), summing to 83 s.", "BoltzTraP2, band interpolation and search for valleys (6 atoms, 7 bands, 161 irreducible k-points): 10 s on 4 vCPUs (AMD EPYC).", "Together these used 60 vCPU-minutes."]}}